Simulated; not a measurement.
{"property": "capture of carriers at a defect's level", "host": "bixbyite In₂O₃", "formula": "In2O3", "space_group": "Ia-3", "defect": "Hf on a site of In next to an interstitial O", "symbol": "Hf_In–O_i", "level": "(+2/+1)", "lies_on": "site 2 of In's 2 kinds (6 O at a mean 2.19 Å in the crystal)", "series": ["Capture at the levels of Hf_In–O_i in bixbyite In₂O₃", "Capture at the (+2/+1) level of Hf_In in bixbyite In₂O₃, alone and with a neighbouring defect", "Capture at the (+2/+1) level of O_i in bixbyite In₂O₃, alone and with a neighbouring defect"], "method": "Every value is calculated by DFT, and not measured, in our plane-wave PAW DFT code. Each is under its method's name: the screened hybrid HSE06; DD-r²SCAN, which is r²SCAN with a share of 1/ε∞ = 0.232 of unscreened exact exchange; the middle-range hybrid HISS; or plain r²SCAN, whose gap is too narrow. The cell has 160 sites, on r²SCAN's lattice, with one mean-value k-point and smooth cutoffs centred on 510 eV (HSE06 and HISS) and 540 eV (DD-r²SCAN and r²SCAN). Each charge's start came from a search of many sites, shapes and spins in r²SCAN and HSE06, on an earlier build. HSE06 relaxed those starts. To find two states that a downhill path joins, one charge's structure is then given the other charge and relaxed. Each method relaxed both states at those spins, and followed each along the line through the minima, with closed shells kept unpolarised. Lower electronic states were searched for at both minima's structures, and not at the other points. The points take a looser SCF tolerance than the default, which moved a test's energy by under 0.2 meV. Where the carrier leaves its orbital on the defect, the difference of the two curves is extended as a straight line. Levels have Kumagai and Oba's correction (Phys. Rev. B 89, 195205), and count from that method's own band edges. The ions beyond the cell are added, as a second vibration that a point charge displaces, to the relaxation energies, Huang–Rhys factors, light, barriers and cross-sections. Cross-sections follow Alkauskas, Yan and Van de Walle (Phys. Rev. B 90, 075202), on each method's anharmonic curves. All take HSE06's electron–phonon coupling with the bands within 26 meV of the edge, uncorrected for the cell's charge, and a point charge's Sommerfeld factor at HSE06's harmonic mean mass. That analysis is by our own code. There is no spin–orbit coupling, dispersion term, vibrational entropy or narrowing of the gap by vibrations.", "lab_check": {"result": "This kind missed most of the marks that were set before it was compared with measurements. Only its levels passed. The figures are HSE06's, mostly for Si, Ge and GaN, and no gate oxide or silicon nitride was checked.", "levels": "Passed in HSE06 and DD-r²SCAN, and missed in the other two. 55 of 57 were found, and missed by 0.13 eV on average (10% of the gap), and by up to 0.67. DD-r²SCAN's missed by 0.13, HISS's by 0.18 and r²SCAN's by 0.28. Differences within a host missed by 0.14 eV, which is 90% of their mean size, though those over 0.2 eV had the right sign in 93% of pairs. The only three in oxides (Ga₂O₃ and ZnO) were all about 0.4 eV too shallow (34 to 71% of their depth). HSE06's gaps of GaN and AlN are 8% too narrow, and the other hybrids' 5 to 16% too wide. Oxides' gaps may be further off.", "relaxation_energies": "Missed. 20 were too large by 0.17 eV on average (53% of the measured mean), as an offset and not a factor, and the other hybrids' were larger still. In GaN about 0.07 eV of that comes from how the measured ones are defined. Changes within a host were good to 28%, and those over 0.1 eV had the right sign in 96% of pairs. Ten phonon energies were 37% too low, largely as they leave out the ions beyond the cell.", "light": "Missed. All 16 energies were too low, by 0.45 eV on average (17%; DD-r²SCAN's missed by 12% and HISS's by 11%) and by up to 1.3 in ZnO, though changes over 0.2 eV within a host all had the right sign. Ten widths in GaN were within 11% on average, but their order was unreliable.", "cross_sections": "Missed badly. 30 of 44 got a value. The 16 that release under three times their relaxation energy were off by a median factor of 10, and by up to 10⁵. The other 14 were off by a median factor of about 6,000, and by up to 10¹⁰ or more, nearly all too low, as were all 7 at attractive centres.", "barriers": "Missed. The cross-sections' own had a value for only 11, which missed by 0.02 eV on average, or as much as their size. Of the 16 classical barriers on the curves, 8 were under 0.1 eV, and the rest were 0.12 to 2.3 eV. So a high barrier or a small cross-section here doesn't show that the real capture is slow."}, "known_error": "A random sample, of 69 levels of 25 defects, was repeated in HSE06 in a cell about twice as large, at one k-point. In gaps over 2 eV the levels moved by 0.3% of the gap on average, the relaxation energies by 1.5% of their mean and the barriers by 5% of theirs. In narrower gaps those were 1.3%, 7% and 27%, the last mostly in a few cases. Cross-sections typically moved under twofold, but at worst by over 10⁵ (in Ge). By the later, fuller set of those repeats, about one in nine distances between the minima, and one in seven Huang–Rhys factors, moved by 10% or more. Searching 26 crossings in all coordinates changed their barriers by about 20% of their mean, and lowered 5 by over 0.1 eV. In a small cell, VASP's HSE06 repeated 172 sums of the two relaxation energies to 0.3% of their mean in the wider gaps, and to 0.5% in the narrower. In one more it ended in another electronic state, and was 55% higher. A barrier that rests on an extended curve is rough. Searching 61 defects again, with three times the random moves, found a lower state at 7 of their 183 stable charges (4%).", "definitions": "Q is the mass-weighted distance along the straight line from the higher charge's minimum (x = 0) to the lower's (x = 1). A charge's relaxation energy is its energy at the other's structure above its own minimum. Its phonon energy is from the cell's curvature along Q about that minimum, and its Huang–Rhys factor counts the phonons in its relaxation. A barrier on the curves is the least classical energy at which the two states meet, with the carrier at its band's edge. Tunnelling or a crossing off the line can make a real activation energy far lower, and a repulsive centre's field adds to it. Marcus's is (released − λ)²/4λ, for the mean relaxation energy λ, where the two are within twofold. A capture is inverted if it releases more than the final charge's relaxation energy. Light's energies are vertical ones, between the level and that band's edge. They're given where they lie in the gap and both charges keep the carrier on the defect, and don't show that it glows. A width is at half height, for a Gaussian. It takes one vibration along the line for all those in the cell, and so is narrower than they would give wherever soft and stiff ones both take part. A cross-section is for direct capture by many phonons alone, into one final structure, and is the coefficient over √(3kT/m), with the density-of-states mass. It leaves out capture through excited or hydrogen-like states, other vibrations, Auger capture and light, so a real one can be far larger. The carrier is taken to be in its band, though many oxides trap holes by themselves. A host's atom between the sites, with an empty site beside it, has sometimes just swung aside by about 1 Å, with its bonds whole. A small v is a vacancy.", "notes_with_values_in_HSE06_unless_they_name_another_method": ["In this host HSE06 traps a hole with no defect, about 0.12 eV from its band's edge. So a defect binds one only by as much as its level is deeper than that.", "Some of these results are doubtful; see the notes after them."], "band_gap_eV": {"HSE06": 2.6, "DD-r²SCAN": 3.52, "HISS": 3.55, "r²SCAN": 1.67}, "level_above_valence_band_eV": {"HSE06": 0.3, "DD-r²SCAN": 0.72, "HISS": 0.69, "r²SCAN": -0.32}, "distance_between_the_minima_u½Å": {"HSE06": 3.09, "DD-r²SCAN": 3.09, "HISS": 3.19, "r²SCAN": 2.08}, "longest_move_of_an_atom_Å": {"HSE06": 0.28, "DD-r²SCAN": 0.27, "HISS": 0.3, "r²SCAN": 0.19}, "part_of_each_relaxation_energy_from_ions_beyond_the_cell_eV": 0.22, "states": [{"charge": 2, "net_spin_μB": 1, "structure_in_HSE06": "One Hf lies on a 6-fold site of In, with 7 O at 2.03 to 2.21 Å. One O lies 0.94 Å from a 4-fold site of O, with 1 O at 1.30 Å, 1 Hf at 2.21 Å and 1 In at 2.23 Å. Those two atoms are 2.21 Å apart. Of the host's other atoms, these have drawn apart: In–O from 2.21 to 3.08 Å.", "relaxation_is_a_rough_one_from_an_extended_curve_in": "HSE06, DD-r²SCAN, HISS and r²SCAN", "relaxation_energy_eV": {"HSE06": 1.04, "DD-r²SCAN": 1.22, "HISS": 1.43, "r²SCAN": 0.61}, "phonon_energy_meV": {"HSE06": 31, "DD-r²SCAN": 32, "HISS": 33, "r²SCAN": 20}, "Huang_Rhys_factor": {"HSE06": 30.0, "DD-r²SCAN": 34.0, "HISS": 40.0, "r²SCAN": 22.0}}, {"charge": 1, "net_spin_μB": 0, "structure_in_HSE06": "One O lies between the sites, with 1 O at 1.44 Å, 1 Hf at 2.08 Å and 1 In at 2.13 Å. One Hf lies on a 6-fold site of In, with 7 O at 2.08 to 2.19 Å. Those two atoms are 2.08 Å apart. Of the host's other atoms, these have drawn apart: In–O from 2.21 to 2.99 Å.", "relaxation_energy_eV": {"HSE06": 1.48, "DD-r²SCAN": 1.55, "HISS": 1.63, "r²SCAN": 0.81}, "phonon_energy_meV": {"HSE06": 34, "DD-r²SCAN": 35, "HISS": 36, "r²SCAN": 33}, "Huang_Rhys_factor": {"HSE06": 40.0, "DD-r²SCAN": 41.0, "HISS": 43.0, "r²SCAN": 21.0}}], "electron_capture": {"reaction": "Hf_In–O_i(+2) + e⁻ → Hf_In–O_i(+1)", "centre": "attractive", "energy_released_eV": {"HSE06": 2.3, "DD-r²SCAN": 2.8, "HISS": 2.86, "r²SCAN": 1.99}, "Marcus's_barrier_eV": {"HSE06": 0.22, "DD-r²SCAN": 0.37, "HISS": 0.29, "r²SCAN": 0.58}, "emitted_light_eV": {"HSE06": 0.83, "DD-r²SCAN": 1.26, "HISS": 1.22, "r²SCAN": 1.18}, "its_width_at_0_K_eV": {"HSE06": 0.57, "DD-r²SCAN": 0.58, "HISS": 0.59, "r²SCAN": 0.52}, "doubts_on_the_cross_section": "An attractive centre often captures much faster through its hydrogen-like states.", "direct_multiphonon_cross_section_at_300_K_cm²": {"HSE06": 1.7e-17, "DD-r²SCAN": 6.1e-19, "HISS": 9e-19, "r²SCAN": 1.2e-18}, "its_range_among_the_hybrids_in_decades": 1.4, "in_HSE06": {"coupling_eV_per_u½Å": 0.0073, "coupling_taken_at": "Hf_In–O_i(+2)", "Sommerfeld_factor_at_300_K": 14.0, "coefficient_at_300_K_cm³_per_s": 4.1e-10, "cross_section_cm²": {"150 K": 9.4e-18, "450 K": 2.5e-17}, "its_activation_energy_near_300_K_eV": 0.03}}, "hole_capture": {"reaction": "Hf_In–O_i(+1) + h⁺ → Hf_In–O_i(+2)", "centre": "repulsive", "energy_released_eV": {"HSE06": 0.3, "DD-r²SCAN": 0.72, "HISS": 0.69, "r²SCAN": -0.32}, "barrier_rests_on_an_extended_curve_in": "DD-r²SCAN and r²SCAN", "barrier_on_the_curves_eV": {"DD-r²SCAN": 0.07}, "Marcus's_barrier_eV": {"HSE06": 0.18, "DD-r²SCAN": 0.08, "HISS": 0.12, "r²SCAN": 0.37}, "absorbed_light_that_frees_the_carrier_eV": {"HSE06": 1.78, "DD-r²SCAN": 2.26, "HISS": 2.32, "r²SCAN": 0.49}, "doubts_on_the_cross_section": "A point charge overstates the repulsion of so heavy or weakly screened a carrier.", "direct_multiphonon_cross_section_at_300_K_cm²": {"HSE06": 1.9e-23, "DD-r²SCAN": 1.8e-21, "HISS": 2.8e-22, "r²SCAN": "under 1e-24"}, "its_range_among_the_hybrids_in_decades": 2.0, "in_HSE06": {"coupling_eV_per_u½Å": 0.011, "coupling_taken_at": "Hf_In–O_i(+2)", "Sommerfeld_factor_at_300_K": 3.1e-06, "coefficient_at_300_K_cm³_per_s": 1e-16, "cross_section_cm²": {"150 K": "under 1e-24", "450 K": 7e-22}, "its_activation_energy_near_300_K_eV": 0.26}}, "agreement_between_methods": {"the_level_lies": {"in the gap's lower half": "HSE06, DD-r²SCAN and HISS", "outside the gap": "r²SCAN"}, "the_lower_barrier_on_the_curves_is": {"the electron's": "HSE06 and r²SCAN", "the hole's": "DD-r²SCAN and HISS"}, "the_electron's_capture_is": {"inverted": "HSE06, DD-r²SCAN, HISS and r²SCAN"}, "the_hole's_capture_is": {"not inverted": "HSE06, DD-r²SCAN, HISS and r²SCAN"}, "range_of_λ_among_the_hybrids_as_percent_of_its_mean": 20}, "atoms_in_HSE06": {"orbital_that_takes_the_carrier": "By Löwdin's projections at x = 0.5 and one k-point, which can make like atoms differ, it has 46% on O1 (mostly p) and 30% on O2 (mostly p), and 2% on the half of the atoms that is furthest from the defect.", "bonds_and_near_distances_that_change_most_Å_from_+2_to_+1": ["In2–O2 2.661 → 2.298", "O1–O2 1.304 → 1.444", "O1–Hf1 2.209 → 2.081", "In1–O1 2.232 → 2.130", "O3–Hf1 2.031 → 2.101", "In3–O7 2.281 → 2.215"], "columns": "atom | place at x = 0, in Å from the defect's middle | move to x = 1, in Å | moments at x = 0 and 1, in μB | Bader charges likewise", "nearest_atoms": ["Hf1 | -0.17 -0.87 0.66 | 0.05 0.08 -0.07 | 0.01 0.00 | 2.72 2.74", "O1 | 0.17 0.87 -0.66 | -0.05 -0.10 -0.11 | 0.50 0.00 | -0.36 -0.70", "O2 | 1.17 0.78 0.17 | 0.17 -0.14 -0.17 | 0.39 0.00 | -0.44 -0.74", "O3 | -1.24 -1.97 1.99 | 0.01 0.04 -0.03 | 0.00 0.00 | -1.35 -1.35", "O4 | -1.13 0.75 1.51 | 0.01 0.04 0.04 | 0.02 0.00 | -1.33 -1.34", "O5 | -1.60 -1.48 -0.71 | -0.01 0.00 -0.01 | 0.00 0.00 | -1.34 -1.34", "O6 | 1.45 -1.46 1.87 | 0.00 0.01 0.00 | 0.00 0.00 | -1.34 -1.34", "O7 | 1.12 -1.74 -0.84 | 0.00 -0.13 0.00 | 0.01 0.00 | -1.34 -1.34", "In1 | 0.20 2.45 -2.23 | 0.01 -0.08 0.07 | 0.00 0.00 | 1.98 1.99", "O8 | 1.52 0.84 -3.07 | 0.03 -0.01 -0.06 | 0.01 0.00 | -1.30 -1.31", "O9 | -1.24 3.23 -0.90 | -0.01 0.03 -0.01 | 0.01 0.00 | -1.30 -1.31", "In2 | 2.61 -0.38 -1.74 | -0.05 0.03 0.06 | 0.01 0.00 | 1.95 1.98", "In3 | 2.53 -2.88 0.55 | -0.01 -0.01 0.00 | 0.00 0.00 | 1.98 1.98"]}, "curves_in_HSE06": {"columns": "x | Q in u½Å | the cell's energy in eV above its own minimum, of Hf_In–O_i(+2) | of Hf_In–O_i(+1). Brackets mark a point that the curve leaves out, as one charge's electrons are changing their state there or before it, and a dash one that wasn't obtained.", "points": ["-1.50 | -4.63 | 2.584 | –", "-1.10 | -3.39 | 1.396 | (4.746)", "-0.72 | -2.23 | 0.604 | (3.485)", "-0.37 | -1.14 | 0.154 | 2.297", "0.00 | 0.00 | 0.000 | 1.253", "0.25 | 0.77 | 0.066 | 0.716", "0.50 | 1.54 | 0.249 | 0.324", "0.75 | 2.32 | 0.495 | 0.083", "1.00 | 3.09 | (0.656) | 0.000", "1.33 | 4.10 | (0.803) | 0.151", "1.65 | 5.09 | (1.253) | 0.620", "1.96 | 6.04 | – | 1.429", "2.26 | 6.97 | – | 2.642"]}, "host_crystal": {"primitive_cell_Å": ["5.0785 5.0785 5.0785", "5.0785 -5.0785 -5.0785", "-5.0785 5.0785 -5.0785"], "supercell_matrix": [[-1, 1, 0], [-1, -1, -2], [-1, -2, -1]], "nearest_image_Å": 14.4, "means_over_directions_in_r²SCAN": {"optical_permittivity": 4.31, "static_permittivity": 10.5, "mean_longitudinal_optical_phonon_meV": 70}, "masses_of_one_band_and_valley_in_HSE06": {"electron": {"density_of_states": 0.22, "harmonic_mean": 0.22}, "hole": {"density_of_states": 5.0, "harmonic_mean": 4.4}}}, "notes_on_the_results": {"notes_with_values_in_HSE06_unless_they_name_another_method": ["In the search for starts this pair at +2 lay above its separated parts at every Fermi level, so there it isn't bound, and would last only while they can't move.", "In r²SCAN the level lies outside the gap, so one of the two charges would give up its carrier to a band.", "With no defect, this host traps two holes in HSE06 as an O–O bond, and this level is little deeper than that, if at all. "]}, "run_times": ["HSE06 relaxation and search for lower electronic states in our DFT code, 3 runs (161 atoms): 24 to 41 s each on one H100.", "HSE06 in our DFT code: both charges' relaxations, the points of both curves, and the searches for lower electronic states (161 atoms): 216 s on one H100.", "HSE06 relaxation of the perfect supercell, and band edges in the primitive cell, in our DFT code (160 atoms): 18 s on one H200.", "HSE06 electron–phonon couplings with the band edges in our DFT code (161 atoms): 167 s on one H100.", "DD-r²SCAN in our DFT code: both charges' relaxations, the points of both curves, and the searches for lower electronic states (161 atoms): 331 s on one H100.", "DD-r²SCAN relaxation of the perfect supercell, and band edges in the primitive cell, in our DFT code (160 atoms): 17 s on one H100.", "HISS in our DFT code: both charges' relaxations, the points of both curves, and the searches for lower electronic states (161 atoms): 338 s on one H100.", "HISS relaxation of the perfect supercell, and band edges in the primitive cell, in our DFT code (160 atoms): 38 s on one H200.", "r²SCAN in our DFT code: both charges' relaxations, the points of both curves, and the searches for lower electronic states (161 atoms): 1,344 s on 32 vCPUs (AMD EPYC 9755).", "r²SCAN relaxation of the perfect supercell, and band edges in the primitive cell, in our DFT code (160 atoms): 28 s on 32 vCPUs (AMD EPYC)."]}